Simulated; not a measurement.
{"material": "amorphous SiO₂/largely crystalline HfO₂ with an oxide layer of 75% Sm and 25% Ti", "family": "dipole layers between amorphous silica and largely crystalline hafnia", "design": {"dopant": "Ti", "codopant": "Sm", "share": 75}, "added_cations_1e14_per_cm2": {"Sm": 5.44, "Ti": 1.81}, "method": "Learned potentials made this structure. NEP89 quenched the two films, and PET-MAD relaxed them, and then, with every mass set to 25 u, melted the middle of the stack at 5000 K, held it at 3200 K for 4.5 ps, cooled it to 1400 K in 9 ps and then to 100 K, and relaxed it. r²SCAN in our DFT code at 500 eV (PAW, Γ point, dipole correction) then relaxed it for up to 12 steps, towards 0.12 eV/Å. Atoms tagged 0 stayed where the potentials put them, and those tagged 2 moved as one body. The undoped stacks' and crystalline oxides' values were calculated beforehand in our DFT code, with the same PAW files. A threshold shift is the vacuum step of a blank, which is the same stack with a layer of HfO₂, less this stack's. The learned potential is poor for open 4f shells, so it melted Y in place of Sm, and only the DFT relaxation tells the two apart. There Sm is trivalent, with its 4f electrons held in the core, so their levels are left out of the gap.", "check_against_measurements": "This method missed its check: for six elements, differences between mean shifts were 0.32 V off, where 0.25 was allowed and predicting no change gives 0.44. That supports a large change's direction, and not its size. The other quantities are unchecked. No measured shift was compared for Sm. Measured with Ti alone, in other stacks: about +0.25 V for 1 nm of its oxide (Maeng et al., Applied Physics Letters 96, 082905, 2010).", "limits": "There is no silicon channel, gate metal or fixed charge, and the layer was put at the interface by hand. The potentials have no explicit long-range electrostatics. PET-MAD's energies favour large dipoles more than r²SCAN's do, so it probably exaggerates differences between layers. The slab's free faces can set its gap. The melt's height is fixed by an assumed volume for each oxide, which the added thickness mostly repeats.", "note": "This is one small glass. Its step scatters from glass to glass by 0.6 to 1.2 V, depending on the layer, so only the mean of many is a prediction. A state's shares are as our DFT code divides it among the atoms, and another division would give other shares.", "caution": "Some of these results are doubtful; see the notes after them.", "zero_of_the_shifts": "The blank only adds HfO₂ to HfO₂, which should shift nothing, yet its vacuum step lies 0.26 ± 0.05 V from that of the stack with no layer, for an unknown cause. So the zero of these shifts is unsure by about that much, and those from the blank were mostly more negative than the measured ones.", "threshold_shift_of_all_cells_V": {"mean": -0.375, "standard_error": 0.073, "cells": 128, "mean_from_the_stack_with_no_layer": -0.11}, "r2SCAN": {"vacuum_step_hafnia_less_silica_eV": -2.409, "slab_gap_eV": 3.001, "highest_filled_state_shares": {"O": 0.95, "Si": 0.04, "Hf": 0.0, "Sm": 0.01, "Ti": 0.0}, "lowest_empty_state_shares": {"O": 0.22, "Si": 0.01, "Hf": 0.04, "Sm": 0.02, "Ti": 0.73}, "threshold_shift_V": 0.816, "largest_force_left_eV_per_angstrom": 0.4, "dopants": {"Sm": {"effective_coordination_number": 5.18, "oxygen_bond_angstrom": 2.321, "share_of_its_oxygens_on_Si": 0.38, "share_of_its_oxygens_on_Hf": 0.58}, "Ti": {"effective_coordination_number": 4.62, "oxygen_bond_angstrom": 1.889, "share_of_its_oxygens_on_Si": 0.2, "share_of_its_oxygens_on_Hf": 0.7}}, "Si_O_Si_bridges": 43, "oxygens_on_one_Si": 10, "O_O_bonds": 0}, "structure_from_the_learned_potentials": {"cell_angstrom": [10.5, 10.5, 29.0], "elements": "O O O Si O O Si O O Si Si Si O O Si Si O Si O Si O Si Si Si O O Si O Si O O O Si Si O O Si O O Si O O Si O O O O O O O O O O Si O Si Si O O Si O O O O O O O O Si O O O O O O O Hf Hf Hf Hf Hf Hf O Hf O Hf O O O O Hf O Hf O O O Hf O O Hf O O O O O O Hf Hf O O O O Hf Hf O O O O O O O O O O Hf O O O O O Hf Hf Hf Hf O Hf O Hf O O O O O Hf Sm O Sm Ti Sm O O O O Ti O O O O O Sm Sm Sm O O O", "tags": "100100001000001110111101111100100010100001000010111100110001100001110101211222212111111212221122221122111111212121212111212221212211222212121221111111111111111111111", "positions_angstrom": [[0.77, 9.989, 12.66], [1.394, 6.51, 7.371], [8.62, 4.161, 5.114], [0.835, 6.606, 10.854], [8.257, 10.079, 8.653], [5.277, 7.773, 5.585], [3.845, 8.242, 6.153], [9.301, 0.424, 6.552], [4.883, 8.368, 10.122], [4.896, 7.31, 8.864], [1.675, 0.043, 8.739], [8.517, 4.153, 8.242], [9.757, 8.275, 7.285], [2.667, 0.768, 7.702], [8.676, 9.767, 10.216], [8.658, 1.652, 12.303], [8.43, 0.567, 11.168], [6.628, 7.547, 6.439], [4.443, 5.889, 9.489], [1.27, 2.297, 13.428], [4.012, 2.12, 9.899], [7.486, 8.21, 12.446], [4.367, 3.67, 6.156], [4.518, 8.275, 11.733], [10.24, 9.499, 10.313], [0.005, 6.106, 12.122], [7.23, 3.845, 10.537], [1.638, 7.989, 11.209], [2.022, 5.938, 5.988], [6.277, 7.185, 8.006], [7.905, 8.501, 10.892], [3.202, 4.806, 6.022], [3.911, 0.792, 6.692], [8.727, 9.536, 7.203], [6.468, 2.762, 9.553], [3.847, 7.892, 7.757], [1.116, 9.51, 11.194], [3.892, 2.138, 5.734], [4.679, 3.568, 7.746], [0.535, 7.675, 8.092], [0.061, 2.708, 6.282], [8.208, 3.04, 11.605], [7.195, 4.681, 5.784], [7.486, 8.92, 6.372], [1.434, 8.998, 8.335], [0.747, 5.16, 5.272], [5.205, 6.185, 16.809], [3.81, 9.864, 5.911], [0.036, 6.946, 9.465], [10.118, 1.9, 13.12], [5.901, 8.517, 12.578], [2.126, 2.372, 12.05], [7.202, 4.192, 7.322], [10.064, 4.243, 5.933], [6.346, 4.712, 11.505], [3.607, 5.602, 10.868], [5.148, 2.332, 8.674], [7.341, 6.294, 5.723], [0.371, 0.977, 8.538], [3.671, 2.58, 11.437], [2.08, 0.002, 10.306], [2.702, 7.331, 5.399], [9.688, 4.899, 7.385], [8.979, 2.593, 8.358], [5.714, 4.137, 5.306], [2.039, 5.578, 10.488], [3.875, 4.17, 11.529], [8.23, 4.774, 9.671], [9.943, 1.676, 7.407], [4.001, 6.743, 11.96], [5.21, 1.019, 7.688], [3.61, 9.393, 12.451], [9.925, 0.899, 23.886], [8.255, 10.012, 18.156], [2.678, 2.995, 16.578], [1.176, 3.292, 21.87], [2.928, 4.709, 22.352], [1.176, 2.046, 23.458], [8.181, 7.291, 23.461], [9.778, 5.624, 18.378], [6.428, 4.71, 22.351], [8.052, 3.096, 19.738], [4.932, 4.038, 14.69], [8.272, 8.674, 19.683], [2.97, 4.315, 20.272], [4.57, 8.794, 19.736], [5.278, 7.004, 19.458], [8.187, 8.54, 21.879], [0.938, 3.655, 14.332], [1.177, 5.82, 22.071], [9.928, 9.955, 22.364], [1.179, 8.541, 21.878], [1.35, 3.248, 19.756], [7.967, 6.933, 18.667], [9.931, 8.587, 23.841], [2.927, 8.589, 23.834], [8.177, 2.044, 23.456], [2.925, 3.342, 23.827], [2.518, 5.607, 16.096], [8.962, 2.372, 15.147], [9.926, 3.34, 23.832], [4.676, 0.571, 22.068], [9.924, 9.744, 20.244], [6.864, 9.384, 15.923], [4.756, 9.983, 18.089], [10.46, 7.392, 19.076], [6.3, 5.692, 18.487], [4.139, 4.394, 16.326], [4.679, 5.824, 22.063], [8.073, 4.401, 18.225], [6.424, 3.34, 23.822], [6.395, 4.449, 20.244], [2.925, 9.957, 22.36], [6.399, 0.344, 17.171], [2.932, 6.146, 23.88], [7.905, 1.724, 16.732], [8.179, 0.567, 22.072], [9.899, 4.523, 20.198], [10.493, 2.415, 16.536], [4.954, 1.084, 15.996], [2.926, 0.901, 23.883], [1.006, 4.412, 18.212], [1.175, 0.569, 22.073], [4.674, 3.297, 21.868], [6.426, 9.958, 22.36], [9.823, 2.052, 19.291], [6.428, 6.147, 23.879], [2.813, 7.968, 18.634], [8.183, 3.292, 21.87], [8.179, 5.82, 22.068], [9.776, 0.816, 17.716], [4.66, 2.99, 19.782], [4.675, 2.047, 23.452], [4.68, 7.293, 23.458], [9.928, 6.145, 23.884], [9.928, 4.707, 22.356], [6.417, 1.924, 19.363], [1.179, 7.292, 23.462], [2.022, 1.185, 14.393], [6.43, 8.589, 23.832], [2.892, 9.825, 20.324], [4.678, 8.546, 21.876], [6.424, 0.9, 23.88], [1.214, 8.892, 19.562], [9.574, 5.897, 14.01], [8.292, 4.085, 14.533], [3.034, 0.818, 17.154], [8.494, 9.185, 15.072], [6.377, 3.607, 13.304], [5.031, 3.969, 18.107], [2.939, 1.994, 19.183], [7.856, 6.859, 13.208], [8.197, 9.413, 13.341], [1.132, 4.12, 16.249], [10.198, 5.358, 16.34], [2.955, 9.388, 15.618], [7.7, 1.594, 13.639], [6.488, 9.488, 20.218], [1.015, 10.289, 17.964], [3.485, 7.543, 16.697], [0.98, 9.603, 14.644], [4.18, 0.319, 13.918], [9.634, 0.108, 15.548], [9.865, 7.974, 15.071], [4.718, 1.934, 12.524]]}, "structure_after_r2SCAN": {"cell_angstrom": [10.5, 10.5, 29.0], "elements": "O O O Si O O Si O O Si Si Si O O Si Si O Si O Si O Si Si Si O O Si O Si O O O Si Si O O Si O O Si O O Si O O O O O O O O O O Si O Si Si O O Si O O O O O O O O Si O O O O O O O Hf Hf Hf Hf Hf Hf O Hf O Hf O O O O Hf O Hf O O O Hf O O Hf O O O O O O Hf Hf O O O O Hf Hf O O O O O O O O O O Hf O O O O O Hf Hf Hf Hf O Hf O Hf O O O O O Hf Sm O Sm Ti Sm O O O O Ti O O O O O Sm Sm Sm O O O", "tags": "100100001000001110111101111100100010100001000010111100110001100001110101211222212111111212221122221122111111212121212111212221212211222212121221111111111111111111111", "positions_angstrom": [[0.653, 10.006, 12.579], [1.394, 6.51, 7.371], [8.62, 4.161, 5.114], [0.883, 6.606, 10.813], [8.257, 10.079, 8.653], [5.277, 7.773, 5.585], [3.845, 8.242, 6.153], [9.301, 0.424, 6.552], [4.816, 8.366, 10.127], [4.896, 7.31, 8.864], [1.675, 0.043, 8.739], [8.517, 4.153, 8.242], [9.757, 8.275, 7.285], [2.667, 0.768, 7.702], [8.657, 9.754, 10.194], [8.675, 1.646, 12.266], [8.451, 0.553, 11.146], [6.628, 7.547, 6.439], [4.468, 5.883, 9.492], [1.27, 2.284, 13.423], [4.019, 2.062, 9.882], [7.391, 8.224, 12.369], [4.367, 3.67, 6.156], [4.393, 8.252, 11.709], [10.206, 9.405, 10.281], [0.033, 6.184, 12.088], [7.234, 3.845, 10.506], [1.686, 8.0, 11.146], [2.022, 5.938, 5.988], [6.277, 7.185, 8.006], [7.789, 8.528, 10.825], [3.202, 4.806, 6.022], [3.911, 0.792, 6.692], [8.727, 9.536, 7.203], [6.473, 2.758, 9.537], [3.847, 7.892, 7.757], [1.085, 9.497, 11.147], [3.892, 2.138, 5.734], [4.679, 3.568, 7.746], [0.535, 7.675, 8.092], [0.061, 2.708, 6.282], [8.2, 3.024, 11.572], [7.195, 4.681, 5.784], [7.486, 8.92, 6.372], [1.434, 8.998, 8.335], [0.747, 5.16, 5.272], [5.524, 6.06, 16.261], [3.81, 9.864, 5.911], [0.054, 6.914, 9.448], [10.142, 1.931, 13.025], [5.802, 8.605, 12.551], [2.19, 2.335, 12.099], [7.202, 4.192, 7.322], [10.064, 4.243, 5.933], [6.356, 4.732, 11.452], [3.64, 5.539, 10.858], [5.148, 2.332, 8.674], [7.341, 6.294, 5.723], [0.371, 0.977, 8.538], [3.718, 2.492, 11.437], [2.05, 0.016, 10.308], [2.702, 7.331, 5.399], [9.688, 4.899, 7.385], [8.979, 2.593, 8.358], [5.714, 4.137, 5.306], [2.066, 5.543, 10.495], [3.918, 4.091, 11.473], [8.25, 4.778, 9.669], [9.943, 1.676, 7.407], [4.003, 6.692, 11.968], [5.21, 1.019, 7.688], [3.517, 9.352, 12.486], [9.9, 0.981, 23.553], [8.227, 9.952, 17.758], [2.653, 3.229, 16.413], [1.151, 3.374, 21.537], [2.903, 4.791, 22.019], [1.151, 2.129, 23.125], [8.156, 7.373, 23.128], [9.73, 5.758, 18.148], [6.403, 4.792, 22.018], [8.037, 3.179, 19.406], [4.461, 4.064, 14.188], [8.312, 8.72, 19.347], [2.946, 4.404, 19.959], [4.549, 8.894, 19.426], [5.163, 7.188, 18.651], [8.162, 8.623, 21.546], [0.829, 3.66, 14.287], [1.152, 5.902, 21.738], [9.903, 10.038, 22.031], [1.154, 8.623, 21.545], [1.289, 3.322, 19.437], [7.924, 6.978, 18.383], [9.906, 8.67, 23.508], [2.902, 8.672, 23.501], [8.152, 2.126, 23.123], [2.9, 3.424, 23.494], [2.591, 5.783, 15.902], [9.136, 2.444, 15.062], [9.901, 3.422, 23.499], [4.651, 0.653, 21.734], [9.891, 9.923, 19.876], [6.614, 9.71, 15.595], [4.711, 10.039, 17.797], [10.302, 7.541, 18.914], [6.332, 5.703, 18.073], [4.157, 4.502, 15.955], [4.654, 5.906, 21.73], [8.079, 4.463, 17.89], [6.4, 3.423, 23.489], [6.377, 4.544, 19.909], [2.9, 10.04, 22.027], [6.36, 0.604, 17.089], [2.907, 6.229, 23.547], [8.018, 1.817, 16.674], [8.154, 0.65, 21.739], [9.814, 4.614, 19.906], [10.572, 2.465, 16.55], [5.047, 1.474, 15.928], [2.902, 0.983, 23.55], [1.019, 4.642, 18.028], [1.15, 0.651, 21.74], [4.649, 3.379, 21.535], [6.402, 10.04, 22.027], [9.815, 2.13, 19.138], [6.404, 6.229, 23.546], [2.729, 8.01, 18.379], [8.158, 3.374, 21.537], [8.155, 5.902, 21.735], [9.792, 0.831, 17.577], [4.563, 3.104, 19.451], [4.65, 2.129, 23.119], [4.655, 7.376, 23.125], [9.903, 6.228, 23.551], [9.904, 4.789, 22.023], [6.366, 1.981, 19.015], [1.154, 7.374, 23.129], [1.875, 1.209, 14.492], [6.405, 8.671, 23.499], [2.874, 9.933, 20.003], [4.653, 8.628, 21.543], [6.4, 0.983, 23.547], [1.216, 8.965, 19.244], [9.449, 5.97, 13.939], [8.254, 4.088, 14.544], [2.926, 0.988, 16.719], [8.421, 9.404, 15.036], [6.334, 3.586, 13.276], [4.992, 4.066, 17.803], [2.867, 2.095, 18.9], [7.665, 6.822, 13.036], [8.113, 9.391, 13.277], [1.213, 4.366, 16.102], [10.2, 5.522, 16.173], [3.259, 9.494, 15.372], [7.758, 1.566, 13.633], [6.476, 9.528, 19.89], [1.005, 10.255, 17.626], [3.934, 7.714, 16.552], [1.105, 9.502, 14.537], [4.882, 0.001, 13.858], [9.682, 0.225, 15.394], [9.64, 8.08, 15.092], [4.815, 1.803, 12.44]]}, "notes_on_the_results": {"known_limit": "Where our DFT code holds a lanthanide's 4f shell in the core, it uses pslibrary's PAW files with an added f projector. That projector was set by agreement with VASP, so a repeat in VASP isn't wholly independent. "}, "run_times": ["melt and quench of 2 cells with the learned potential PET-MAD, 64 runs (165 atoms): 2,816 to 5,030 s each on 4 vCPUs (AMD EPYC, Intel Xeon).", "r²SCAN relaxation in our DFT code, 128 runs (165 atoms): 167 to 1,316 s each on 16 vCPUs (AMD EPYC, Intel Xeon).", "HSE06 single point in our DFT code, 4 runs (165 atoms): 504 to 948 s each on 16 vCPUs (AMD EPYC, Intel Xeon)."]}